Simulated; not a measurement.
{"formula": "Co2VSe4", "space_group": "C2/m", "property": "plasma frequency and Fermi velocity", "method": {"name": "r²SCAN", "program": "The DFT code and BoltzTraP2 26.3.1", "known_error": "In our tests on 28 metals, its plasma frequencies missed the measured ones by 13% in the median and were mostly too high, most of all in the magnets Fe and FeSn, at 1.7 and 2.6 times the measured."}, "notes": ["BoltzTraP2 interpolated the bands from 1130 irreducible k-points. The sums over the Fermi surface are at 300 K, without spin–orbit coupling. The plasma frequency is Drude's, unscreened. All electrons are taken to have one mean free path λ, which isn't calculated. Correlations that make electrons heavier are left out.", "These are the figures of the magnetic order that is given, and can change much with that order.", "The remaining notes are on the crystal's structure and ground state.", "Without a U, r²SCAN can turn an insulating sulfide or selenide with moments into a metal, as r²SCAN did GaV₄S₈ in our tests, though most such metals had no gap in HSE06 either.", "r²SCAN can give a metal moments that are too large, or that the real one lacks, and can choose the wrong order."], "structure": {"cell": {"a": 12.568, "b": 3.609, "c": 6.251, "beta": 119.83}, "sites": [["Co", "4i", 0.2537, 0, 0.2667], ["V", "2a", 0, 0, 0], ["Se", "4i", 0.1344, 0, 0.4656], ["Se", "4i", 0.3661, 0, 0.0366]], "relaxed_in": "r²SCAN", "starting_structure": "a calculated one from the Materials Project"}, "values": {"plasma_frequency_eV": 2.22, "rms_fermi_velocity_1e5_m_per_s": 3.03, "resistivity_times_mean_free_path_1e-16_ohm_m2": 33.9, "lowest_plasma_frequency_eV": 1.49, "highest_plasma_frequency_eV": 2.63, "resistivity_times_mean_free_path_along_best_axis_1e-16_ohm_m2": 25.0, "resistivity_times_mean_free_path_along_worst_axis_1e-16_ohm_m2": 64.9, "spin_polarisation_of_current_percent": 99}, "ground_state": {"method": "r²SCAN", "program": "dft", "energy_above_hull_meV_per_atom": 40, "magnetic_order": "ferromagnetic"}, "notes_on_the_results": {"notes": ["The plasma frequency is 2.63 eV along b, 2.38 at 29° from the normal to the ab plane and 1.49 at 10° from [10−1], with a root mean square of 2.22.", "The resistivity times λ is 25.0 × 10⁻¹⁶ Ω m² along b, 30.3 at 29° from the normal to the bc plane and 64.9 at 13° from [10−1], with a harmonic mean of 33.9.", "The mean plasma frequency is 2.22 eV for the majority spin and 0.12 eV for the minority spin, which add in squares. In these sums the two spins have 0.36 and 0.00 states per eV and atom. With one relaxation time, the current's spin polarisation is 99%, in favour of the majority spin."]}, "run_times": {"this_property": ["r²SCAN single point with band energies, 6 runs (7 atoms, 768 k-points, spin-polarised): from 24 s (bands at 152 k-points) to 34 s (bands at 320 k-points) on 16 vCPUs (AMD EPYC), summing to 3.0 min.", "BoltzTraP2, band interpolation and Boltzmann transport, 3 runs (7 atoms, 6 bands): from 4 s (463 irreducible k-points) to 9 s (1,130 irreducible k-points) on 4 vCPUs (Intel Xeon), summing to 18 s.", "Together these used 50 vCPU-minutes."]}}